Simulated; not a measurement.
{"step": "Ir(cyclo[C(CHCH3)CHCHCHCH])* → Ir* + cyclo[C(CHCH3)CHCHCHCH]*", "face": "IrSi(011)", "about": "Part of a network of reactions for the thermal atomic layer deposition of IrSi on itself. The slab was cut from the crystal at rev-vdW-DF2's lattice (a = 5.556, b = 3.295, c = 6.265 Å), and is 7.4 Å thick, with its lowest 50% of atoms held and Si outermost. In rev-vdW-DF2 it had the lowest surface energy, by only 1 to 3%, of 38 endings of 9 low-index faces that aren't polar, each in its smallest cell, at chemical potentials midway between those of the film's equilibria with its two neighbouring solids. In rev-vdW-DF2's tests of this slab with Cl, CO and an adatom, a finer k-mesh than the energies' moved an energy of adsorption by up to 0.03 eV (1.6%), and more held layers by 0.07 eV (4.1%), where the percentages are of those energies' mean size.", "method": "Plane-wave PAW DFT in our DFT code. rev-vdW-DF2 made the structures and vibrations, from starts that learned potentials proposed, and r²SCAN+rVV10, optB88-vdW and RPBE are single points on those structures. optB88-vdW is close kin to rev-vdW-DF2, so their agreement shows little, and RPBE has no dispersion, so it binds large fragments too weakly. A star marks what is adsorbed. Each fragment is alone in its cell on a clean face, where a film that grows is crowded and rough. Energies are electronic, with no zero-point energy unless they say so. The slab is Ir48Si48, with its lowest 48 atoms held, in a cell of 1.57 nm² by 25 Å, with a dipole correction. Its k-mesh is 2×2 shifted for structures and 2×2 shifted for energies, which are extrapolated from a Gaussian smearing of 0.2 eV. Each energy had a search for lower electronic states. rev-vdW-DF2's also tested for a magnet, and the other methods have spin only where it found one. Wavenumbers are with the slab held still, so by the reduced mass the stretch of a bond to one of its atoms is too low, by up to about half where that atom is much the lighter. Reactants and products are each at their lowest found, and apart, from runs that aren't among those timed here. Atoms count as bonded within 1.22 times the sum of their covalent radii plus 0.1 Å, and hollows of different stacking aren't told apart.", "search": "The learned potential PET-MAD began 32 scans, and refined the lowest, which it also tried at 24 other places. Another learned potential climbed from 32 copies of the lowest tops. DFT tried 2 of the lowest paths, and a lower one may exist. Moves between sites and conformers are taken to be faster than the step. One calculator jumped between all these structures, which is the likely cause of any warning on its trajectory's energy.", "known_errors": ["Against 15 barriers of small molecules on Ru, Rh, Ir and NiAl, derived from measurements (three are those of functionals that match molecular beams, one of them RPBE), the mean absolute error was 0.41 eV (46% of the mean size) in rev-vdW-DF2, 0.50 (55%) in r²SCAN+rVV10, 0.35 (39%) in optB88-vdW and 0.16 (18%) in RPBE. On average rev-vdW-DF2 put the 7 from the gas 0.56 eV (77%) too low, the 5 splittings on the surface 0.29 eV (31%) too low and the 3 recombinations 0.28 eV (22%) too high. In rev-vdW-DF2, 29 differences between them of over 0.2 eV (0.87 on average) were 58% off, and 86% had the right sign. So rev-vdW-DF2 missed our pass mark (0.2 eV and 25%, with differences under 50% off and 85% right in sign). RPBE met it. Trends between faces are barely tested. No measured case had a halogen, a precursor or a large ligand, or was on Mo or a silicide.", "In all 26 whole reactions that were checked against tabulated enthalpies (of metal halides, carbonyls and RuO₄), all four methods put the way from the gaseous precursor to the film too far uphill, by a mean 1.6 to 1.9 eV a molecule (47% to 57% of the mean size). Their spread doesn't show this error, and how it's shared among the steps is unknown.", "A random 162 steps were searched again on PET-MAD alone, about three times as hard and from another seed. In rev-vdW-DF2 its top was over 0.1 eV lower (about 14% of a typical barrier) in 24, and that much higher in 11. Only 10 of the lower ones were converged saddles that lead to the products, and those were at most 0.5 eV lower.", "As a test of the program alone, VASP made r²SCAN+rVV10 single points on the same structures for 1099 steps of smaller fragments without spin. Its barriers differed from our DFT code's by a mean 0.004 eV (0.6% of their mean size), and by at most 0.03."], "outcome": "The top is a saddle that was converged on DFT's forces, with a negative curvature along its mode. DFT relaxations from its two sides gave the structures before and after it. Those could stop at 0.05 eV/Å, so either may be a shelf and no true minimum. The saddle's mode hardly changes the reacting Ir–C distance, so it's mainly another motion, such as a turn, a slide or an approach to the slab.", "top_above_the_reactants_eV": {"rev-vdW-DF2": 1.75, "r²SCAN+rVV10": 1.96, "optB88-vdW": 1.61, "RPBE": 1.88, "range": "0.35 eV, 19% of their mean size (0.35 eV without RPBE)"}, "reaction_energy_eV": {"rev-vdW-DF2": 1.52, "r²SCAN+rVV10": 1.69, "optB88-vdW": 1.39, "RPBE": 1.73, "range": "0.34 eV, 21% of their mean size (0.30 eV without RPBE)", "signs": "agree"}, "rates": {"about": "By transition-state theory, at kT/h over the highest in free energy of the top and the two sides, with no tunnelling, diffusion or count of equivalent paths. Where two fragments meet, a constant is per site, and is to be multiplied by both coverages. The adsorbate's atoms vibrate harmonically on a rigid slab, with imaginary modes and those under 50 cm⁻¹ raised to that, which understates the entropy of what is loosely bound.", "°C": [200, 300, 400], "forward": {"rev-vdW-DF2_zero_point_change_to_the_top_eV": -0.04, "rev-vdW-DF2_prefactor_over_the_top_at_300_°C_per_s": "5.9e+12", "log10_rate_constant_per_s": {"rev-vdW-DF2": [-5.4, -2.2, 0.0], "r²SCAN+rVV10": [-7.8, -4.1, -1.6], "optB88-vdW": [-4.0, -1.0, 1.0], "RPBE": [-6.9, -3.4, -1.0], "range": [3.8, 3.1, 2.6], "range_without_RPBE": [3.8, 3.1, 2.6]}}, "backward": {"rev-vdW-DF2_zero_point_change_to_the_top_eV": -0.02, "rev-vdW-DF2_prefactor_over_the_top_at_300_°C_per_s": "8.2e+12", "log10_rate_constant_per_s": {"rev-vdW-DF2": [10.7, 11.1, 11.4], "r²SCAN+rVV10": [10.2, 10.7, 11.1], "optB88-vdW": [10.7, 11.1, 11.4], "RPBE": [11.6, 11.8, 12.0], "range": [1.4, 1.1, 0.9], "range_without_RPBE": [0.5, 0.4, 0.3]}}}, "in_rev-vdW-DF2": {"apart": {"Ir(cyclo[C(CHCH3)CHCHCHCH])*": "Ir to 4 Ir and 2 Si; C to 1 Si", "Ir*": "Ir to 4 Ir and 2 Si", "cyclo[C(CHCH3)CHCHCHCH]*": "C to 1 Si (×2); C to 1 Ir"}, "along_the_path": {"before": {"eV_against_the_top_on_the_structures_mesh": -0.68, "parting_Ir1–C9_Å": 2.2, "bonded": "Ir to 4 Ir and 2 Si; C to 1 Si (×2)"}, "top": {"eV_against_the_top_on_the_structures_mesh": 0.0, "parting_Ir1–C9_Å": 3.49, "bonded": "Ir to 4 Ir and 2 Si; C to 1 Si (×3)"}, "after": {"eV_against_the_top_on_the_structures_mesh": -0.17, "parting_Ir1–C9_Å": 3.74, "bonded": "Ir to 4 Ir and 2 Si; C to 1 Si (×2)"}}, "at_the_top": {"bonds_to_the_slab_Å": {"Ir1–Si(s)": [2.25, 2.35], "Ir1–Ir(s)": [2.58, 2.7, 2.71, 2.85], "C6–Si(s)": [1.95], "C11–Si(s)": [2.25], "C13–Si(s)": [2.21]}, "own_bonds_Å": {"C2–C6": 1.53, "C6–C8": 1.49, "C8–C9": 1.4, "C9–C11": 1.42, "C11–C13": 1.43, "C8–C15": 1.43, "C13–C15": 1.44}, "bader_charge_e": -1.81, "bader_charges_e": {"Ir1": -0.89, "C2": 0.03, "C6": -0.55, "C8": -0.02, "C9": -0.05, "C11": -0.21, "C13": -0.25, "C15": -0.1}, "work_function_eV": {"clean": 4.95, "with_it": 4.64}, "d_band_centre_of_the_bonded_atoms_when_clean_eV": -2.11, "largest_move_of_a_slab_atom_Å": 0.57, "wavenumbers_cm-1": "106i 64 103 116 120 133 154 204 217 221 242 322 423 523 528 627 675 703 775 804 822 834 887 941 984 992 1033 1040 1047 1094 1198 1202 1281 1327 1348 1355 1381 1432 1436 1468 2924 2951 2988 2993 3088 3098 3113 3130", "structure_Å": "Ir1 0.00 0.00 0.66; C2 0.51 -5.87 2.85; H3 0.60 -5.78 3.94; H4 1.36 -6.48 2.49; H5 -0.41 -6.43 2.62; C6 0.49 -4.49 2.20; H7 -0.41 -3.93 2.50; C8 1.70 -3.66 2.44; C9 1.70 -2.28 2.68; H10 0.82 -1.68 2.93; C11 3.01 -1.76 2.45; H12 3.36 -0.75 2.66; C13 3.85 -2.86 2.07; H14 4.94 -2.84 2.00; C15 3.02 -4.04 2.06; H16 3.40 -5.06 1.97; Si(s) 0.20 -0.11 -1.68; Ir(s) 0.86 -2.29 -0.80; Ir(s) 0.39 2.26 -0.77; Ir(s) 2.42 0.32 -0.54; Ir(s) -1.76 -1.37 -0.64; Si(s) -1.86 1.24 0.44; Si(s) 0.53 -4.55 0.26; Si(s) 3.15 -1.91 0.21"}}, "run_times": ["a search for a fragment's poses with the learned potential PET-MAD (112 atoms): 1,332 s on 16 vCPUs (Intel Xeon).", "a search for a step's saddles with the learned potential PET-MAD (112 atoms): 1,628 s on 16 vCPUs (AMD EPYC).", "rev-vdW-DF2 search for a saddle and its ends in our DFT code, with the learned potential PET-MAD choosing the steps, 2 runs (112 atoms): 256 to 4,304 s each on 16 vCPUs (AMD EPYC).", "rev-vdW-DF2 relaxation of a slab in our DFT code (96 atoms): 55 s on 16 vCPUs (AMD EPYC).", "rev-vdW-DF2 single point on a slab in our DFT code, with a search for lower electronic states, 3 runs (96 to 112 atoms): 29 to 297 s each on 16 vCPUs (AMD EPYC).", "r²SCAN+rVV10 single point on a slab in our DFT code, with a search for lower electronic states, 2 runs (96 to 112 atoms): 116 to 150 s each on 16 vCPUs (AMD EPYC).", "optB88-vdW single point on a slab in our DFT code, with a search for lower electronic states, 2 runs (96 to 112 atoms): 31 to 53 s each on 16 vCPUs (AMD EPYC).", "RPBE single point on a slab in our DFT code, with a search for lower electronic states, 2 runs (96 to 112 atoms): 21 to 30 s each on 16 vCPUs (AMD EPYC).", "searches for saddles and their ends with a learned potential, and not DFT (112 atoms): 29 s on one shared H100.", "rev-vdW-DF2 force constants of an adsorbate by finite differences in our DFT code, 3 runs (112 atoms): 875 to 2,111 s each on 16 vCPUs (AMD EPYC, Intel Xeon)."]}